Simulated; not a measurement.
{"material": "amorphous SiO₂/largely crystalline HfO₂ with an oxide layer of 75% Pb and 25% Ta", "family": "dipole layers between amorphous silica and largely crystalline hafnia", "design": {"dopant": "Pb", "codopant": "Ta", "share": 25}, "added_cations_1e14_per_cm2": {"Pb": 5.44, "Ta": 1.81}, "method": "Learned potentials made this structure. NEP89 quenched the two films, and PET-MAD relaxed them, and then, with every mass set to 25 u, melted the middle of the stack at 5000 K, held it at 3200 K for 4.5 ps, cooled it to 1400 K in 9 ps and then to 100 K, and relaxed it. r²SCAN at 500 eV (PAW, Γ point, dipole correction) then relaxed it for up to 12 steps, towards 0.12 eV/Å. Atoms tagged 0 stayed where the potentials put them, and those tagged 2 moved as one body. The undoped stacks' and crystalline oxides' values were calculated beforehand in the DFT code, with the same PAW files. A threshold shift is the vacuum step of a blank, which is the same stack with a layer of HfO₂, less this stack's.", "check_against_measurements": "This method missed its check: for six elements, differences between mean shifts were 0.32 V off, where 0.25 was allowed and predicting no change gives 0.44. That supports a large change's direction, and not its size. The other quantities are unchecked. No measured shift was compared for Pb.", "limits": "There is no silicon channel, gate metal or fixed charge, and the layer was put at the interface by hand. The potentials have no explicit long-range electrostatics. PET-MAD's energies favour large dipoles more than r²SCAN's do, so it probably exaggerates differences between layers. The slab's free faces can set its gap. The melt's height is fixed by an assumed volume for each oxide, which the added thickness mostly repeats.", "note": "This is one small glass. Its step scatters from glass to glass by 0.6 to 1.2 V, depending on the layer, so only the mean of many is a prediction. A state's shares are as the DFT code divides it among the atoms, and another division would give other shares.", "zero_of_the_shifts": "The blank only adds HfO₂ to HfO₂, which should shift nothing, yet its vacuum step lies 0.26 ± 0.05 V from that of the stack with no layer, for an unknown cause. So the zero of these shifts is unsure by about that much, and those from the blank were mostly more negative than the measured ones.", "threshold_shift_of_all_cells_V": {"mean": -0.718, "standard_error": 0.073, "cells": 128, "mean_from_the_stack_with_no_layer": -0.453}, "r2SCAN": {"vacuum_step_hafnia_less_silica_eV": 0.173, "slab_gap_eV": 2.803, "highest_filled_state_shares": {"Si": 0.01, "O": 0.74, "Hf": 0.03, "Pb": 0.21, "Ta": 0.01}, "lowest_empty_state_shares": {"Si": 0.03, "O": 0.36, "Hf": 0.0, "Pb": 0.6, "Ta": 0.0}, "threshold_shift_V": -2.005, "largest_force_left_eV_per_angstrom": 0.489, "dopants": {"Pb": {"effective_coordination_number": 3.48, "oxygen_bond_angstrom": 2.334, "share_of_its_oxygens_on_Si": 0.39, "share_of_its_oxygens_on_Hf": 0.61}, "Ta": {"effective_coordination_number": 4.48, "oxygen_bond_angstrom": 1.898, "share_of_its_oxygens_on_Si": 0.7, "share_of_its_oxygens_on_Hf": 0.2}}, "Si_O_Si_bridges": 39, "oxygens_on_one_Si": 17, "O_O_bonds": 0}, "structure_from_the_learned_potentials": {"cell_angstrom": [10.5, 10.5, 30.0], "elements": "Si O O O O Si O Si O O O O O O O O Si O O O O Si Si O Si Si Si Si O O O O O O O O O Si O O O Si Si O O O Si O Si Si Si Si O O Si O O O O O O O Si Si O O Si Si O Si O O Hf O O O Hf O O Hf O Hf Hf Hf O O O Hf Hf Hf O O O O O O O O O O O Hf O Hf Hf O O O Hf Hf O Hf O Hf O O O O O Hf Hf O O O O O Hf O O O O Hf Hf O Hf O O O O O O O Hf Hf O Pb Pb Pb O Pb O O O Pb O O O Pb O O Ta O Ta", "tags": "1111100110011010000000000111011101111111110010011001101101101011000000012121111111212112121212121221222211211111112122222122211122122111222212221111111111111111111", "positions_angstrom": [[1.658, 8.939, 11.233], [6.692, 4.537, 11.987], [8.438, 0.709, 14.508], [0.309, 8.118, 10.981], [4.216, 0.131, 10.573], [8.188, 0.898, 6.974], [1.486, 5.811, 5.325], [3.075, 1.232, 10.834], [2.699, 5.474, 12.011], [5.612, 6.841, 7.322], [10.018, 4.666, 8.584], [8.699, 3.649, 10.605], [4.06, 5.818, 9.716], [2.063, 1.444, 7.945], [8.559, 9.003, 10.649], [3.98, 1.221, 5.996], [5.26, 0.381, 6.567], [0.76, 6.857, 7.64], [5.217, 0.581, 8.168], [10.128, 4.132, 6.078], [8.543, 2.496, 7.301], [6.962, 6.324, 8.12], [1.515, 7.2, 6.234], [6.756, 0.891, 6.162], [4.861, 9.972, 9.276], [2.842, 6.278, 10.628], [9.991, 2.693, 10.982], [9.543, 1.698, 13.833], [9.312, 0.175, 6.0], [2.84, 7.913, 10.837], [8.651, 6.338, 11.103], [1.993, 3.898, 13.854], [3.102, 7.544, 6.448], [1.773, 9.524, 12.699], [3.206, 2.572, 10.043], [3.333, 1.872, 14.748], [6.231, 9.388, 9.861], [1.368, 4.694, 12.589], [1.768, 10.433, 10.178], [10.478, 1.714, 9.659], [6.828, 5.396, 9.503], [6.28, 4.145, 13.544], [1.259, 4.335, 6.039], [4.125, 8.691, 8.583], [1.458, 5.819, 9.893], [7.865, 5.227, 7.255], [2.407, 1.551, 6.315], [9.11, 8.089, 13.086], [9.287, 7.801, 11.514], [0.943, 5.465, 8.462], [9.067, 4.085, 7.334], [7.711, 9.15, 9.301], [0.755, 8.328, 18.814], [0.387, 9.993, 7.864], [6.379, 7.012, 16.701], [0.284, 5.78, 13.011], [1.448, 0.438, 5.619], [9.554, 1.668, 12.18], [4.657, 4.137, 13.709], [7.754, 7.709, 8.553], [0.715, 3.606, 11.516], [8.077, 10.421, 8.319], [7.766, 4.992, 10.842], [3.395, 3.491, 14.548], [0.643, 8.482, 5.682], [5.111, 9.277, 6.243], [0.287, 9.986, 6.241], [4.492, 8.036, 7.126], [2.027, 2.975, 5.581], [0.948, 0.635, 8.866], [1.867, 4.512, 7.542], [3.444, 4.012, 16.069], [8.463, 9.751, 23.136], [8.687, 6.245, 21.012], [4.582, 9.744, 24.622], [0.691, 2.865, 20.195], [7.544, 2.785, 18.724], [8.614, 1.026, 19.004], [8.724, 2.739, 21.016], [4.912, 4.454, 17.301], [6.191, 1.899, 19.874], [4.653, 7.976, 20.5], [0.628, 0.989, 24.233], [4.631, 0.994, 20.501], [7.348, 1.002, 22.853], [8.678, 9.77, 20.912], [6.187, 4.454, 19.125], [5.88, 0.997, 24.247], [7.527, 6.188, 19.265], [3.22, 6.235, 23.142], [5.976, 6.432, 20.559], [1.773, 9.737, 24.661], [8.772, 4.493, 19.017], [4.582, 6.238, 24.624], [3.483, 6.233, 21.032], [1.775, 6.234, 24.661], [0.717, 9.727, 20.964], [7.028, 6.25, 24.675], [1.778, 2.736, 24.66], [0.621, 6.106, 20.199], [4.632, 4.494, 22.659], [0.631, 7.988, 24.238], [4.629, 0.992, 22.661], [0.63, 4.487, 24.237], [2.042, 9.728, 19.458], [0.481, 1.108, 14.366], [4.586, 2.746, 24.616], [6.693, 8.068, 15.553], [6.895, 1.413, 15.749], [10.094, 7.98, 20.484], [0.747, 0.644, 18.843], [7.519, 9.715, 19.05], [9.895, 5.598, 15.878], [10.031, 4.43, 20.591], [9.875, 1.001, 22.649], [3.742, 2.798, 21.013], [9.88, 7.996, 22.654], [4.633, 7.987, 22.664], [9.833, 9.751, 24.607], [5.879, 4.497, 24.249], [8.466, 6.25, 23.142], [3.447, 9.71, 21.061], [7.351, 7.999, 22.856], [7.028, 2.748, 24.669], [7.025, 9.748, 24.666], [5.855, 9.649, 20.154], [4.636, 4.642, 20.542], [3.391, 8.124, 18.967], [2.102, 0.987, 22.845], [9.834, 6.245, 24.615], [3.61, 4.53, 18.804], [8.464, 2.751, 23.138], [3.218, 9.738, 23.144], [8.422, 2.963, 16.759], [10.015, 1.016, 20.476], [8.636, 7.966, 19.062], [9.877, 4.499, 22.653], [2.106, 7.986, 22.852], [7.35, 4.504, 22.858], [2.102, 4.486, 22.847], [3.421, 0.778, 18.898], [9.836, 2.747, 24.609], [5.881, 7.994, 24.251], [3.218, 2.739, 23.139], [6.899, 0.099, 17.35], [1.871, 6.457, 18.29], [1.872, 2.457, 18.243], [4.624, 9.581, 16.599], [7.364, 5.706, 17.03], [4.446, 3.918, 8.82], [9.442, 3.26, 14.294], [5.977, 2.743, 17.114], [2.731, 1.381, 12.34], [6.956, 9.215, 13.648], [7.156, 5.218, 14.439], [6.372, 7.749, 18.195], [6.757, 2.762, 14.2], [0.249, 7.31, 14.532], [2.664, 9.753, 15.277], [5.627, 0.178, 14.918], [2.206, 0.487, 14.033], [4.915, 6.322, 16.569], [8.561, 4.438, 15.552]]}, "structure_after_r2SCAN": {"cell_angstrom": [10.5, 10.5, 30.0], "elements": "Si O O O O Si O Si O O O O O O O O Si O O O O Si Si O Si Si Si Si O O O O O O O O O Si O O O Si Si O O O Si O Si Si Si Si O O Si O O O O O O O Si Si O O Si Si O Si O O Hf O O O Hf O O Hf O Hf Hf Hf O O O Hf Hf Hf O O O O O O O O O O O Hf O Hf Hf O O O Hf Hf O Hf O Hf O O O O O Hf Hf O O O O O Hf O O O O Hf Hf O Hf O O O O O O O Hf Hf O Pb Pb Pb O Pb O O O Pb O O O Pb O O Ta O Ta", "tags": "1111100110011010000000000111011101111111110010011001101101101011000000012121111111212112121212121221222211211111112122222122211122122111222212221111111111111111111", "positions_angstrom": [[1.6, 8.898, 11.294], [6.525, 4.504, 11.825], [8.277, 0.577, 14.326], [0.306, 8.029, 10.933], [4.193, 0.139, 10.542], [8.188, 0.898, 6.974], [1.486, 5.811, 5.325], [3.009, 1.144, 10.944], [2.549, 5.505, 12.075], [5.612, 6.841, 7.322], [10.018, 4.666, 8.584], [8.595, 3.606, 10.516], [4.084, 5.792, 9.887], [2.063, 1.444, 7.945], [8.596, 8.983, 10.604], [3.98, 1.221, 5.996], [5.26, 0.381, 6.567], [0.76, 6.857, 7.64], [5.217, 0.581, 8.168], [10.128, 4.132, 6.078], [8.543, 2.496, 7.301], [6.962, 6.324, 8.12], [1.515, 7.2, 6.234], [6.756, 0.891, 6.162], [4.861, 9.972, 9.276], [2.812, 6.288, 10.706], [9.906, 2.672, 10.903], [9.382, 1.584, 13.702], [9.312, 0.175, 6.0], [2.83, 7.926, 10.903], [8.598, 6.298, 11.062], [1.805, 3.767, 13.733], [3.102, 7.544, 6.448], [1.633, 9.481, 12.757], [2.993, 2.52, 10.197], [3.046, 1.922, 14.942], [6.234, 9.393, 9.856], [1.2, 4.688, 12.561], [1.716, 10.435, 10.235], [10.443, 1.718, 9.591], [6.788, 5.405, 9.466], [6.111, 3.856, 13.306], [1.259, 4.335, 6.039], [4.125, 8.691, 8.583], [1.49, 5.834, 9.869], [7.865, 5.227, 7.255], [2.407, 1.551, 6.315], [9.08, 8.096, 13.003], [9.278, 7.747, 11.464], [0.943, 5.465, 8.462], [9.067, 4.085, 7.334], [7.713, 9.151, 9.293], [0.768, 8.333, 18.444], [0.387, 9.993, 7.864], [6.496, 7.097, 16.325], [0.111, 5.762, 12.992], [1.448, 0.438, 5.619], [9.482, 1.604, 12.056], [4.489, 3.887, 13.497], [7.754, 7.709, 8.553], [0.577, 3.644, 11.428], [8.077, 10.421, 8.319], [7.699, 4.964, 10.793], [3.221, 3.489, 14.467], [0.643, 8.482, 5.682], [5.111, 9.277, 6.243], [0.287, 9.986, 6.241], [4.492, 8.036, 7.126], [2.027, 2.975, 5.581], [0.948, 0.635, 8.866], [1.867, 4.512, 7.542], [3.315, 4.375, 15.798], [8.529, 9.734, 22.772], [8.763, 6.241, 20.66], [4.648, 9.727, 24.258], [0.758, 2.86, 19.943], [7.803, 2.744, 18.719], [8.806, 0.93, 18.64], [8.739, 2.75, 20.58], [5.007, 4.634, 16.832], [6.341, 1.665, 19.462], [4.678, 7.917, 20.167], [0.694, 0.972, 23.869], [4.731, 0.891, 20.14], [7.414, 0.985, 22.488], [8.746, 9.747, 20.57], [6.292, 4.296, 18.794], [5.945, 0.98, 23.882], [7.593, 6.18, 18.921], [3.286, 6.218, 22.778], [6.03, 6.388, 20.164], [1.839, 9.72, 24.296], [8.931, 4.581, 18.677], [4.648, 6.221, 24.259], [3.553, 6.209, 20.698], [1.84, 6.217, 24.296], [0.795, 9.713, 20.605], [7.093, 6.233, 24.31], [1.843, 2.718, 24.295], [0.747, 6.14, 19.886], [4.698, 4.477, 22.294], [0.696, 7.97, 23.873], [4.694, 0.975, 22.297], [0.695, 4.47, 23.872], [2.096, 9.682, 19.073], [0.312, 1.03, 14.284], [4.651, 2.729, 24.251], [7.278, 7.947, 15.242], [6.609, 1.353, 15.422], [10.133, 7.99, 20.122], [0.943, 0.709, 18.53], [7.546, 9.74, 18.709], [9.754, 5.521, 15.744], [10.18, 4.497, 20.247], [9.941, 0.984, 22.285], [3.844, 2.751, 20.523], [9.945, 7.978, 22.289], [4.698, 7.969, 22.3], [9.898, 9.733, 24.243], [5.945, 4.48, 23.884], [8.531, 6.233, 22.777], [3.486, 9.677, 20.689], [7.416, 7.981, 22.492], [7.094, 2.731, 24.304], [7.091, 9.731, 24.301], [5.913, 9.56, 19.862], [4.719, 4.625, 20.146], [3.425, 8.052, 18.617], [2.167, 0.97, 22.481], [9.899, 6.228, 24.25], [3.765, 4.772, 18.409], [8.529, 2.734, 22.773], [3.284, 9.721, 22.779], [8.198, 2.902, 16.658], [10.171, 0.98, 20.123], [8.67, 7.955, 18.711], [9.943, 4.482, 22.288], [2.172, 7.968, 22.488], [7.416, 4.487, 22.493], [2.168, 4.469, 22.482], [3.61, 0.625, 18.486], [9.902, 2.73, 24.245], [5.947, 7.977, 23.886], [3.284, 2.721, 22.774], [6.812, 0.125, 17.068], [1.908, 6.427, 17.874], [2.195, 2.486, 18.052], [4.516, 9.494, 16.533], [7.228, 5.64, 16.772], [4.54, 3.803, 9.254], [9.238, 3.133, 14.186], [5.591, 2.854, 16.291], [2.883, 1.205, 12.493], [6.939, 9.199, 13.437], [6.934, 4.84, 14.331], [6.435, 7.79, 17.827], [6.598, 2.376, 13.558], [0.06, 7.316, 14.545], [2.425, 9.74, 15.418], [5.385, 0.014, 14.702], [2.073, 0.46, 14.134], [5.005, 6.554, 16.017], [8.43, 4.336, 15.449]]}, "run_times": ["melt and quench of 2 cells with the learned potential PET-MAD, 64 runs (163 atoms): 2,686 to 6,185 s each on 4 vCPUs (AMD EPYC).", "r²SCAN relaxation, 128 runs (163 atoms): 104 to 767 s each on 16 vCPUs (AMD EPYC, Intel Xeon).", "HSE06 single point, 4 runs (163 atoms): 394 to 766 s each on 16 vCPUs (AMD EPYC, Intel Xeon)."]}